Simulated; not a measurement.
{"formula": "MnTeO2", "space_group": "R-3m", "property": "plasma frequency and Fermi velocity", "method": {"name": "r²SCAN+U (U = 1.7 eV on Mn)", "program": "The DFT code and BoltzTraP2 26.3.1", "known_error": "In our tests on 28 metals, its plasma frequencies missed the measured ones by 13% in the median and were mostly too high, most of all in the magnets Fe and FeSn, at 1.7 and 2.6 times the measured."}, "notes": ["BoltzTraP2 interpolated the bands from 3737 irreducible k-points. The sums over the Fermi surface are at 300 K, without spin–orbit coupling, averaged over magnetic domains. The plasma frequency is Drude's, unscreened. All electrons are taken to have one mean free path λ, which isn't calculated. Correlations that make electrons heavier are left out.", "These figures depend on the U, and this method can leave a real Mott insulator metallic.", "These are the figures of the magnetic order that is given, and can change much with that order.", "The remaining notes are on the crystal's structure and ground state.", "r²SCAN+U can choose the wrong magnetic order, or give one to a crystal that really has none."], "caution": "The crystal's structure or ground state is in some doubt; see the notes after the results.", "structure": {"cell": {"a": 3.25, "c": 19.064}, "sites": [["Mn", "3a", 0, 0, 0], ["Te", "3b", 0, 0, 0.5], ["O", "6c", 0, 0, 0.3904]], "relaxed_in": "r²SCAN+U (U = 1.7 eV on Mn)", "starting_structure": "a calculated one from the Alexandria database"}, "values": {"plasma_frequency_eV": 4.15, "rms_fermi_velocity_1e5_m_per_s": 5.91, "resistivity_times_mean_free_path_1e-16_ohm_m2": 19.6, "lowest_plasma_frequency_eV": 1.68, "highest_plasma_frequency_eV": 4.94, "resistivity_times_mean_free_path_along_best_axis_1e-16_ohm_m2": 14.3, "resistivity_times_mean_free_path_along_worst_axis_1e-16_ohm_m2": 77.5}, "ground_state": {"method": "r²SCAN+U", "program": "dft", "energy_above_hull_meV_per_atom": 190, "magnetic_order": "antiferromagnetic", "kind_of_order_is_decided_in_this_method": false}, "notes_on_the_results": {"notes": ["The plasma frequency is 4.94 eV in the ab plane and 1.68 along c, with a root mean square of 4.15. On their own k-mesh, these sums have 0.27 states per eV and atom at the Fermi level.", "The resistivity times λ is 14.3 × 10⁻¹⁶ Ω m² in the ab plane and 77.5 along c, with a harmonic mean of 19.6.", "The remaining notes are on the crystal's structure and ground state.", "The magnetic order is undecided, since the lowest states are too close to rank with confidence.", "In its magnetic order, a distortion strains the crystal by up to 0.7%, which is averaged out in the structure that is given.", "The crystal comes out as a metal with its U, which suits insulators: a U favours moments, and an order of charges or orbitals that would open a gap can be missed."]}, "run_times": {"this_property": ["r²SCAN+U single point with band energies, 11 runs (8 atoms, 2,000 k-points, spin-polarised): from 19 s to 98 s (both of those: bands at 320 k-points) on 16 vCPUs, summing to 8.9 min.", "BoltzTraP2, band interpolation and Boltzmann transport, 3 runs (8 atoms, 12 bands): from 15 s (165 irreducible k-points) to 20 s (1,234 irreducible k-points) on 4 vCPUs (Intel Xeon), summing to 51 s.", "BoltzTraP2, band interpolation and Boltzmann transport (8 atoms, 12 bands, 3,737 irreducible k-points): 47 s on 32 vCPUs (AMD EPYC).", "Together these used 2.9 vCPU-hours."]}}